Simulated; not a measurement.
{"material": "amorphous SiO₂/largely crystalline HfO₂ with an oxide layer of 50% Al and 50% Ba", "family": "dipole layers between amorphous silica and largely crystalline hafnia", "design": {"dopant": "Ba", "codopant": "Al", "share": 50}, "added_cations_1e14_per_cm2": {"Al": 3.63, "Ba": 3.63}, "method": "Learned potentials made this structure. NEP89 quenched the two films, and PET-MAD relaxed them, and then, with every mass set to 25 u, melted the middle of the stack at 5000 K, held it at 3200 K for 4.5 ps, cooled it to 1400 K in 9 ps and then to 100 K, and relaxed it. r²SCAN at 500 eV (PAW, Γ point, dipole correction) then relaxed it for up to 12 steps, towards 0.12 eV/Å. Atoms tagged 0 stayed where the potentials put them, and those tagged 2 moved as one body. The undoped stacks' and crystalline oxides' values were calculated beforehand in the DFT code, with the same PAW files. A threshold shift is the vacuum step of a blank, which is the same stack with a layer of HfO₂, less this stack's.", "check_against_measurements": "This method missed its check: for six elements, differences between mean shifts were 0.32 V off, where 0.25 was allowed and predicting no change gives 0.44. That supports a large change's direction, and not its size. The other quantities are unchecked. Measured with Al alone, in other stacks: +40 mV for each 10¹⁴/cm² (Suarez-Segovia et al., IEEE Electron Device Letters), and +0.12 V for 0.56 nm of its oxide (Zheng et al., IEEE Transactions on Electron Devices, 2022). No measured shift was compared for Ba.", "limits": "There is no silicon channel, gate metal or fixed charge, and the layer was put at the interface by hand. The potentials have no explicit long-range electrostatics. PET-MAD's energies favour large dipoles more than r²SCAN's do, so it probably exaggerates differences between layers. The slab's free faces can set its gap. The melt's height is fixed by an assumed volume for each oxide, which the added thickness mostly repeats.", "note": "This is one small glass. Its step scatters from glass to glass by 0.6 to 1.2 V, depending on the layer, so only the mean of many is a prediction. A state's shares are as the DFT code divides it among the atoms, and another division would give other shares.", "zero_of_the_shifts": "The blank only adds HfO₂ to HfO₂, which should shift nothing, yet its vacuum step lies 0.26 ± 0.05 V from that of the stack with no layer, for an unknown cause. So the zero of these shifts is unsure by about that much, and those from the blank were mostly more negative than the measured ones.", "threshold_shift_of_all_cells_V": {"mean": -0.695, "standard_error": 0.081, "cells": 128, "mean_from_the_stack_with_no_layer": -0.43}, "r2SCAN": {"vacuum_step_hafnia_less_silica_eV": -2.18, "slab_gap_eV": 3.414, "highest_filled_state_shares": {"O": 0.95, "Si": 0.05, "Hf": 0.0, "Ba": 0.01, "Al": 0.0}, "lowest_empty_state_shares": {"O": 0.39, "Si": 0.0, "Hf": 0.61, "Ba": 0.0, "Al": 0.0}, "threshold_shift_V": 0.256, "largest_force_left_eV_per_angstrom": 0.096, "dopants": {"Al": {"effective_coordination_number": 3.98, "oxygen_bond_angstrom": 1.781, "share_of_its_oxygens_on_Si": 0.29, "share_of_its_oxygens_on_Hf": 0.64}, "Ba": {"effective_coordination_number": 4.68, "oxygen_bond_angstrom": 2.698, "share_of_its_oxygens_on_Si": 0.47, "share_of_its_oxygens_on_Hf": 0.42}}, "Si_O_Si_bridges": 44, "oxygens_on_one_Si": 8, "O_O_bonds": 0}, "structure_from_the_learned_potentials": {"cell_angstrom": [10.5, 10.5, 29.0], "elements": "O O O O O Si O Si O O O O Si O Si O Si O Si O O O O Si O Si Si Si O Si O O O Si O Si Si O Si Si O O Si O O Si O Si O O O O O O O Si Si O O O O Si O O O O O O Si O O Si O O O O Hf O Hf Hf Hf Hf O O O O O O O Hf O O O O O O Hf O Hf Hf O O O O O O Hf O O O O Hf O Hf O O O Hf O Hf O O O O Hf O O O O O Hf Hf Hf O O Hf Hf O O Hf O Hf Hf Hf O Ba O Ba Ba Al O O O O O Al O Ba Al O Al O", "tags": "111010001010100110011111111010010001111111010010001100111010000001000010112111222221212221211121221211112122112121212222221122122212111112112112111111111111111111", "positions_angstrom": [[4.333, 1.888, 10.138], [2.675, 7.399, 9.616], [5.9, 5.442, 11.237], [7.817, 4.798, 7.936], [9.275, 4.606, 14.788], [1.522, 1.25, 6.185], [5.402, 3.393, 7.679], [4.64, 0.647, 6.316], [5.626, 9.733, 13.24], [2.52, 8.545, 5.365], [4.011, 4.545, 9.714], [1.077, 5.396, 6.665], [5.413, 0.874, 9.449], [9.558, 6.74, 7.897], [8.636, 4.002, 6.779], [9.487, 0.884, 9.028], [2.893, 7.373, 11.198], [3.071, 0.876, 6.071], [10.462, 2.067, 8.538], [3.949, 8.422, 11.806], [1.512, 7.782, 11.95], [7.659, 6.884, 9.577], [3.926, 0.616, 12.345], [10.202, 4.054, 10.976], [9.415, 3.444, 12.279], [0.222, 6.8, 12.159], [4.776, 9.779, 11.835], [1.106, 8.886, 6.082], [7.916, 5.478, 12.862], [4.436, 5.568, 5.684], [0.708, 10.421, 5.622], [2.126, 2.358, 11.978], [4.964, 9.688, 5.682], [10.241, 6.297, 6.477], [1.336, 2.779, 5.579], [8.135, 7.995, 10.64], [4.42, 4.836, 11.223], [8.111, 9.386, 9.875], [3.637, 2.096, 11.602], [8.308, 0.504, 10.134], [3.341, 5.909, 11.781], [9.266, 4.909, 9.997], [2.011, 4.146, 6.212], [6.973, 1.319, 9.608], [1.316, 8.785, 7.709], [4.153, 4.334, 8.163], [0.332, 2.899, 9.957], [5.995, 3.208, 6.154], [0.04, 7.7, 5.699], [4.352, 5.691, 7.304], [0.597, 5.281, 11.641], [7.324, 3.061, 14.048], [7.597, 3.036, 6.049], [9.241, 5.176, 5.81], [2.676, 10.003, 9.611], [8.455, 4.04, 13.482], [6.606, 6.314, 12.385], [9.753, 3.099, 7.52], [7.063, 7.798, 11.852], [5.626, 4.54, 5.29], [3.855, 8.33, 7.604], [4.02, 8.399, 5.974], [4.667, 7.1, 5.238], [5.421, 1.825, 5.55], [1.115, 1.322, 7.73], [5.421, 10.031, 10.401], [2.792, 3.655, 7.565], [5.012, 0.698, 7.9], [2.661, 8.774, 8.626], [3.067, 4.83, 5.17], [4.397, 3.486, 12.139], [8.626, 5.834, 8.865], [4.0, 0.144, 17.902], [6.052, 2.954, 19.621], [2.25, 2.008, 23.829], [4.095, 5.489, 18.055], [3.823, 9.646, 19.77], [2.494, 7.668, 16.728], [7.5, 8.406, 23.402], [2.248, 5.82, 22.307], [0.5, 8.407, 23.405], [0.5, 3.155, 23.404], [7.5, 6.933, 22.014], [9.326, 0.372, 20.234], [0.499, 9.657, 21.82], [0.85, 0.121, 17.8], [0.5, 1.684, 22.014], [5.751, 7.261, 23.828], [0.5, 4.407, 21.822], [6.344, 8.239, 14.57], [9.248, 9.7, 23.775], [2.009, 8.406, 19.718], [2.41, 5.342, 20.132], [7.244, 8.03, 18.686], [9.249, 2.008, 23.828], [9.125, 3.508, 19.006], [4.0, 8.406, 23.405], [7.499, 1.683, 22.014], [5.731, 1.5, 18.228], [5.749, 5.819, 22.306], [5.615, 6.674, 13.584], [3.224, 9.818, 15.125], [6.556, 2.436, 16.729], [9.555, 6.946, 16.486], [2.249, 7.259, 23.83], [5.713, 5.476, 20.241], [5.749, 0.57, 22.304], [9.25, 7.259, 23.83], [5.693, 0.076, 20.072], [7.159, 5.424, 17.884], [3.998, 4.405, 21.823], [0.518, 9.885, 19.641], [7.499, 9.656, 21.818], [2.485, 6.821, 18.545], [3.998, 9.656, 21.821], [4.654, 1.968, 14.696], [2.247, 9.701, 23.778], [2.249, 0.57, 22.305], [0.5, 6.934, 22.015], [9.25, 0.571, 22.303], [5.749, 2.01, 23.829], [5.749, 4.451, 23.78], [8.173, 7.797, 14.546], [9.061, 5.772, 20.142], [7.499, 3.155, 23.405], [4.0, 1.683, 22.015], [9.628, 8.58, 19.079], [3.999, 6.932, 22.018], [7.497, 4.406, 21.821], [2.246, 4.45, 23.781], [7.434, 4.409, 19.658], [9.25, 5.82, 22.305], [7.704, 9.692, 19.596], [1.59, 2.375, 16.128], [7.487, 0.487, 18.168], [2.216, 1.678, 17.781], [4.198, 4.25, 19.662], [9.249, 4.449, 23.778], [2.302, 0.472, 20.146], [4.181, 8.875, 16.703], [5.75, 9.701, 23.778], [0.333, 4.465, 19.657], [8.844, 6.901, 18.3], [4.0, 3.155, 23.406], [3.933, 2.681, 18.38], [2.696, 3.857, 14.419], [5.479, 7.341, 16.223], [0.732, 8.943, 15.565], [0.86, 0.185, 11.298], [4.616, 0.254, 14.488], [0.578, 6.008, 18.427], [9.587, 7.584, 11.283], [5.242, 4.581, 15.633], [5.711, 9.887, 15.712], [1.276, 2.936, 18.949], [5.951, 3.05, 15.194], [4.259, 8.102, 18.64], [9.169, 2.305, 16.788], [9.23, 6.402, 14.857], [8.897, 0.675, 11.576], [5.557, 5.683, 16.942], [0.049, 6.83, 13.76]]}, "structure_after_r2SCAN": {"cell_angstrom": [10.5, 10.5, 29.0], "elements": "O O O O O Si O Si O O O O Si O Si O Si O Si O O O O Si O Si Si Si O Si O O O Si O Si Si O Si Si O O Si O O Si O Si O O O O O O O Si Si O O O O Si O O O O O O Si O O Si O O O O Hf O Hf Hf Hf Hf O O O O O O O Hf O O O O O O Hf O Hf Hf O O O O O O Hf O O O O Hf O Hf O O O Hf O Hf O O O O Hf O O O O O Hf Hf Hf O O Hf Hf O O Hf O Hf Hf Hf O Ba O Ba Ba Al O O O O O Al O Ba Al O Al O", "tags": "111010001010100110011111111010010001111111010010001100111010000001000010112111222221212221211121221211112122112121212222221122122212111112112112111111111111111111", "positions_angstrom": [[4.388, 1.895, 10.139], [2.734, 7.408, 9.62], [5.951, 5.455, 11.146], [7.817, 4.798, 7.936], [9.367, 4.627, 14.756], [1.522, 1.25, 6.185], [5.402, 3.393, 7.679], [4.64, 0.647, 6.316], [5.806, 9.748, 13.151], [2.52, 8.545, 5.365], [3.996, 4.536, 9.716], [1.077, 5.396, 6.665], [5.451, 0.886, 9.429], [9.558, 6.74, 7.897], [8.636, 4.002, 6.779], [9.513, 0.898, 9.078], [2.984, 7.411, 11.198], [3.071, 0.876, 6.071], [10.462, 2.067, 8.538], [4.045, 8.444, 11.819], [1.601, 7.85, 11.932], [7.69, 6.905, 9.589], [4.066, 0.648, 12.365], [10.31, 4.097, 10.913], [9.642, 3.468, 12.268], [0.331, 6.832, 12.08], [4.873, 9.802, 11.809], [1.106, 8.886, 6.082], [8.017, 5.401, 12.727], [4.436, 5.568, 5.684], [0.708, 10.421, 5.622], [2.215, 2.353, 11.994], [4.964, 9.688, 5.682], [10.241, 6.297, 6.477], [1.336, 2.779, 5.579], [8.206, 8.006, 10.644], [4.467, 4.856, 11.198], [8.14, 9.412, 9.919], [3.722, 2.111, 11.607], [8.326, 0.528, 10.172], [3.424, 5.947, 11.79], [9.265, 4.894, 9.992], [2.011, 4.146, 6.212], [7.006, 1.336, 9.602], [1.316, 8.785, 7.709], [4.153, 4.334, 8.163], [0.413, 2.928, 9.908], [5.995, 3.208, 6.154], [0.04, 7.7, 5.699], [4.352, 5.691, 7.304], [0.721, 5.36, 11.47], [7.525, 2.994, 13.949], [7.597, 3.036, 6.049], [9.241, 5.176, 5.81], [2.678, 10.005, 9.61], [8.614, 4.033, 13.423], [6.703, 6.247, 12.324], [9.753, 3.099, 7.52], [7.178, 7.768, 11.891], [5.626, 4.54, 5.29], [3.855, 8.33, 7.604], [4.02, 8.399, 5.974], [4.667, 7.1, 5.238], [5.421, 1.825, 5.55], [1.115, 1.322, 7.73], [5.457, 10.025, 10.347], [2.792, 3.655, 7.565], [5.012, 0.698, 7.9], [2.661, 8.774, 8.626], [3.067, 4.83, 5.17], [4.484, 3.51, 12.126], [8.626, 5.834, 8.865], [4.316, 0.104, 17.844], [6.396, 2.92, 19.539], [2.591, 1.953, 23.76], [4.424, 5.452, 17.992], [4.157, 9.596, 19.698], [2.78, 7.626, 16.668], [7.841, 8.351, 23.333], [2.589, 5.765, 22.237], [0.841, 8.352, 23.335], [0.841, 3.1, 23.335], [7.841, 6.878, 21.945], [9.67, 0.336, 20.167], [0.84, 9.602, 21.75], [1.164, 0.07, 17.731], [0.841, 1.629, 21.945], [6.092, 7.206, 23.759], [0.841, 4.352, 21.752], [6.535, 8.202, 14.431], [9.589, 9.645, 23.706], [2.346, 8.364, 19.65], [2.743, 5.308, 20.07], [7.58, 8.019, 18.597], [9.59, 1.953, 23.758], [9.453, 3.477, 18.923], [4.341, 8.351, 23.336], [7.84, 1.628, 21.944], [6.062, 1.459, 18.164], [6.09, 5.764, 22.237], [5.74, 6.587, 13.552], [3.475, 9.804, 15.079], [6.891, 2.387, 16.672], [9.896, 6.966, 16.429], [2.59, 7.204, 23.761], [6.046, 5.437, 20.171], [6.09, 0.515, 22.234], [9.59, 7.204, 23.76], [6.036, 0.036, 20.002], [7.476, 5.409, 17.812], [4.338, 4.35, 21.754], [0.848, 9.835, 19.574], [7.84, 9.602, 21.749], [2.808, 6.779, 18.477], [4.339, 9.601, 21.752], [4.911, 1.954, 14.693], [2.588, 9.646, 23.709], [2.59, 0.516, 22.235], [0.841, 6.879, 21.946], [9.591, 0.516, 22.234], [6.09, 1.955, 23.76], [6.09, 4.396, 23.711], [8.341, 7.727, 14.548], [9.398, 5.732, 20.072], [7.84, 3.1, 23.335], [4.341, 1.628, 21.946], [9.971, 8.517, 19.048], [4.34, 6.877, 21.949], [7.838, 4.352, 21.752], [2.588, 4.395, 23.712], [7.766, 4.376, 19.582], [9.591, 5.765, 22.236], [8.043, 9.662, 19.529], [1.89, 2.354, 16.122], [7.83, 0.45, 18.101], [2.544, 1.623, 17.746], [4.531, 4.215, 19.597], [9.59, 4.394, 23.708], [2.64, 0.425, 20.076], [4.465, 8.84, 16.63], [6.091, 9.646, 23.708], [0.662, 4.416, 19.586], [9.168, 6.875, 18.238], [4.341, 3.1, 23.336], [4.262, 2.638, 18.327], [3.054, 3.898, 14.492], [5.74, 7.305, 16.132], [1.037, 8.909, 15.443], [0.903, 0.252, 11.254], [4.849, 0.252, 14.428], [0.917, 5.927, 18.331], [9.68, 7.619, 11.238], [5.551, 4.534, 15.608], [5.963, 9.848, 15.614], [1.603, 2.876, 18.919], [6.242, 3.002, 15.164], [4.581, 8.06, 18.561], [9.532, 2.2, 16.751], [9.446, 6.395, 14.848], [8.897, 0.721, 11.618], [5.88, 5.672, 16.88], [0.186, 6.794, 13.678]]}, "run_times": ["melt and quench of 2 cells with the learned potential PET-MAD, 64 runs (162 atoms): 2,515 to 5,271 s each on 4 vCPUs (AMD EPYC, Intel Xeon).", "r²SCAN relaxation, 128 runs (162 atoms): 84 to 915 s each on 16 vCPUs (AMD EPYC, Intel Xeon).", "HSE06 single point, 4 runs (162 atoms): 379 to 1,149 s each on 16 vCPUs (AMD EPYC, Intel Xeon)."]}